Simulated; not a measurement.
{"formula": "Li8TaNb7O24", "space_group": "R3", "property": "vacancy", "of": {"defect": "Li vacancy", "site": ["Li", "9b", 0.1666, 0.8326, 0.3323], "charge": 0}, "method": {"name": "r²SCAN supercell, relaxed in a fixed cell", "program": "dft", "known_error": "In 25 pure metals the vacancy's energy was 0.3 eV from the measured one on average and up to 1.1 eV off, and five vacancies other than O's in compounds with a gap were 0.2 to 1.1 eV too low; no alloy or metallic compound was checked, and of magnetic compounds only two oxides, whose O vacancies were 0.3 and 0.9 eV too high."}, "notes": ["It is in a supercell of 80 atoms that repeats every 10.3 Å.", "In the compound the chemical potential of Li is at most its element's, and wherever it is lower, the vacancy costs less by as much.", "Only the neutral defect was calculated, though in a crystal with a gap a charged one may cost less.", "An element's sites are numbered in the order in which the structure lists them.", "The values leave out spin–orbit coupling.", "The remaining notes are on the crystal's structure and ground state.", "In a wide-gap oxide of Ti, V, Nb, Ta, Mo or W, the gap in r²SCAN is typically 0 to 15% below the measured edge of absorption, by our tests."], "structure": {"cell": {"a": 10.274, "c": 13.874}, "sites": [["Li", "3a", 0, 0, 0], ["Li", "3a", 0, 0, 0.4978], ["Li", "9b", 0.0001, 0.4999, 0.4984], ["Li", "9b", 0.1666, 0.8326, 0.3323], ["Ta", "3a", 0, 0, 0.7836], ["Nb", "3a", 0, 0, 0.2802], ["Nb", "9b", 0.0021, 0.5017, 0.281], ["Nb", "9b", 0.1666, 0.8334, 0.1135], ["O", "9b", 0.0222, 0.1717, 0.2171], ["O", "9b", 0.022, 0.3508, 0.7168], ["O", "9b", 0.0225, 0.6721, 0.2174], ["O", "9b", 0.0237, 0.8515, 0.7173], ["O", "9b", 0.1494, 0.4777, 0.217], ["O", "9b", 0.1497, 0.6719, 0.7173], ["O", "9b", 0.1616, 0.0185, 0.8834], ["O", "9b", 0.1615, 0.1445, 0.3839]], "relaxed_in": "r²SCAN", "starting_structure": "an ordered model of a disordered alloy, made by putting other elements into a structure from the Materials Project or the Crystallography Open Database and relaxing it with the learned potential PET-OMat"}, "values": {"formation_energy_with_its_atom_put_in_its_element_eV": 5.47, "the_same_with_no_atom_moved_eV": 5.93, "element_as": "bcc Li (space group Im-3m)", "change_of_net_moment_muB": 1.0}, "ground_state": {"method": "r²SCAN", "program": "dft", "energy_above_hull_meV_per_atom": 0, "magnetic_order": "none"}, "notes_on_the_results": {"notes": ["Of the sites that DFT relaxed, the cheapest is Li4.", "Relaxing moves the nearest atoms: 6 O by 0.06 to 0.22 Å outwards.", "The crystal's gap in r²SCAN is 4.01 eV, and the vacancy leaves 1.0 empty states in it, about 0.9 eV above the valence band.", "A learned potential (PET-OMat) gave DFT its first guesses, and found no other low minimum by pushing the atoms around this vacancy. Also relaxed: Li3, 0.01 eV higher (its largest move is O's 0.24 Å); Li1, 0.14 eV higher (its largest move is O's 0.14 Å); Li2, 0.16 eV higher (its largest move is O's 0.12 Å)."]}, "run_times": {"this_property": ["The learned potential PET-OMat, relaxations of a supercell with a vacancy (79 atoms, 4 defect positions): 2.3 min on 16 vCPUs (Intel Xeon).", "r²SCAN relaxation in a fixed cell, 9 runs (2×2×2 k-mesh): from 23 s (79 atoms, 6 steps) to 2.7 min (79 atoms, spin-polarised, 18 steps) on 16 vCPUs (AMD EPYC), summing to 8.7 min.", "r²SCAN single point, 18 runs: from 12 s (40 atoms, 50 k-points) to 1.7 min (79 atoms, 25 k-points, spin-polarised) on 16 vCPUs (AMD EPYC), summing to 11 min.", "r²SCAN single point (40 atoms, 16 k-points): 16 s on 4 vCPUs (AMD EPYC).", "Together these used 6.0 vCPU-hours.", "Its runs, timed or not, include those on the perfect crystal, but not any shared ones behind its element's energy."]}}